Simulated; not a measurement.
{"formula": "Ag5AuF4", "space_group": "Cm", "property": "Pockels effect", "method": {"name": "r²SCAN perturbation theory for χ⁽²⁾, the Raman tensors, the Born charges and the vibrations at Γ, in a clamped cell at 0 K and at low optical frequency", "program": "The DFT code, with our own scripts for combining those by Veithen, Gonze and Ghosez's formula", "known_error": "In our tests on three crystals whose gaps in r²SCAN are under 1.5 eV, CdSe's r was 0.9 times the measured one, GaAs's 1.4 times, and CuCl's had the wrong sign."}, "notes": ["r is in Voigt's notation, with x along a, y along b and z normal to both. Symmetry gives the entries that aren't listed, and all change sign in the inverted crystal.", "Each largest value is over all polarisations of the light and directions of the field. The field's sense, which isn't given, is the one that makes r positive, and its parts' signs follow that.", "A field E changes the refractive index n by −n³rE/2.", "The electrons' and the ions' parts are given for the six largest entries only.", "The values leave out spin–orbit coupling.", "The remaining notes are on the crystal's structure and ground state.", "r²SCAN puts Cu's and Ag's filled d levels too high, so such a compound's gap is typically 1 to 2 eV too narrow, and can close."], "values": {"largest_r_pm_per_V": 3.14, "largest_n3r_pm_per_V": 58.2, "largest_n3r_over_the_permittivity_along_the_field_pm_per_V": 5.13, "of_the_largest_r": {"light_polarised": "at θ = 30° from z and φ = 180° from x", "field": "at θ = 54° from z and φ = 180° from x", "electrons_part_pm_per_V": 0.88, "ions_part_pm_per_V": 2.26, "clamped_permittivity_along_the_field": 11.5, "vibrations_that_give_most": [{"frequency_cm-1": 82, "part_pm_per_V": 0.97, "kinetic_energy": "62% on Ag and 33% on Au"}, {"frequency_cm-1": 116, "part_pm_per_V": 0.92, "kinetic_energy": "82% on Ag and 10% on Au"}, {"frequency_cm-1": 124, "part_pm_per_V": -0.89, "kinetic_energy": "64% on Ag, 19% on F and 18% on Au"}]}, "of_the_largest_n3r_over_the_permittivity": {"light_polarised": "at θ = 30° from z and φ = 180° from x", "field": "at θ = 63° from z and φ = 180° from x", "refractive_index": 2.645, "r_pm_per_V": 3.1, "electrons_part_pm_per_V": 0.9, "ions_part_pm_per_V": 2.21, "clamped_permittivity_along_the_field": 11.2, "vibrations_that_give_most": [{"frequency_cm-1": 277, "part_pm_per_V": 0.98, "kinetic_energy": "91% on F"}, {"frequency_cm-1": 82, "part_pm_per_V": 0.82, "kinetic_energy": "62% on Ag and 33% on Au"}]}, "r_pm_per_V": {"r31": -2.41, "r11": -1.46, "r53": -1.44, "r21": 1.26, "r23": -0.91, "r33": 0.86, "r62": 0.8, "r51": 0.44, "r13": -0.24, "r42": 0.21}, "electrons_parts_pm_per_V": {"r31": -0.72, "r11": -0.82, "r53": -0.88, "r21": 0.38, "r23": -0.31, "r33": -0.57}, "ions_parts_pm_per_V": {"r31": -1.68, "r11": -0.63, "r53": -0.56, "r21": 0.89, "r23": -0.6, "r33": 1.43}, "refractive_indices_for_light_polarised": {"along b": 2.303, "at θ = 58° from z and φ = 0° from x": 2.348, "at θ = 32° from z and φ = 180° from x": 2.646}}, "structure": {"cell": {"a": 6.188, "b": 10.458, "c": 5.45, "beta": 113.61}, "sites": [["Ag", "2a", 0, 0, 0], ["Ag", "4b", 0.0274, 0.1349, 0.4536], ["Ag", "4b", 0.1131, 0.3658, 0.9967], ["Au", "2a", 0.6495, 0, 0.4417], ["F", "4b", 0.2151, 0.1606, 0.9241], ["F", "4b", 0.4183, 0.1554, 0.5295]], "relaxed_in": "r²SCAN", "starting_structure": "a calculated one from the Alexandria database"}, "ground_state": {"method": "r²SCAN", "program": "dft", "energy_above_hull_meV_per_atom": 36, "magnetic_order": "none"}, "notes_on_the_results": {"notes": ["The electrons' response keeps r²SCAN's own gap, which is about 1.2 eV on its k-mesh, though a mesh can miss the band edges. The cell is clamped, as above its acoustic resonances, so the part that a piezoelectric strain adds is left out.", "The product n³r is largest for about the same light and field as r."]}, "run_times": {"this_property": ["r²SCAN DFPT Raman tensors and χ⁽²⁾ with their ground state (10 atoms, 80 k-points, 392-point k-mesh for the density and further k-points of its own for the field's response): 13 min on 16 vCPUs (Intel Xeon).", "r²SCAN DFPT Γ-point phonons, permittivity and Born charges with their ground state (10 atoms, 150 k-points, further k-points of its own for the field's response): 3.3 min on 16 vCPUs (Intel Xeon).", "Together these used 4.4 vCPU-hours."]}}